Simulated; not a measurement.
{"formula": "Ni2Sc2O7", "space_group": "Fd-3m", "property": "point defect", "of": {"defect": "Fe on Ni's site"}, "method": {"name": "r²SCAN supercell at one k-point, searched from several starting structures in PBEsol, corrected for its size, and set against HSE06's band edges", "program": "VASP 6.6.1, with our DFT code for the band edges and the permittivity, and pydefect 0.10.1 for the correction", "known_error": "Twenty-nine levels of Ti to Cu, nearly all in tetrahedral semiconductors, were 0.2 eV from measured ones on average, but both in gaps of over 3.5 eV were 0.8 too high; formation energies were 0.5 eV off for Schottky and Frenkel pairs, nearly all in halides, and a like calculation of neutral oxygen vacancies was 0.8 eV off."}, "notes": ["Only the nearest neighbours are listed, so longer bonds may be left out. The host's Ni may turn high-spin beside a defect, which wasn't sought, so lower states may have been missed."], "caution": "Some of these results are doubtful; see the notes after them.", "values": {"host_band_gap_eV": 2.0, "stable_charges": [1, 0], "further_charges_may_be_stable": true, "transition_levels": [{"charges": "+1/0", "above_valence_band_eV": 1.21, "below_conduction_band_eV": 0.79}], "formation_energy_with_fermi_level_at_valence_band_top_eV": {"+1": -1.01, "0": 0.2, "-2": 5.03}, "formation_energy_with_fermi_level_in_mid_gap_eV": -0.01, "growth_for_these_energies": {"chemical_potentials_from_elements_at_0_K_eV": {"Fe": -3.83, "Ni": -2.17}, "in_equilibrium_with": ["solid Sc₂O₃ from the Materials Project", "solid Ni₃O₄ (structure by analogy)", "solid Ni₂FeO₄ from the Materials Project"]}, "unpaired_electrons": {"+1": 3, "0": 2}, "capture_of_a_carrier": {"charge_before": 0, "captures": "hole", "zero_phonon_line_eV": 1.21, "relaxation_energy_eV": 0.15, "mean_phonon_energy_meV": null, "huang_rhys_factor": null, "classical_barrier_to_nonradiative_capture_eV": null, "emission_peak_if_radiative_eV": 1.06, "emission_width_at_300_K_eV": 0.21}}, "structure": {"origin_choice": 2, "cell": {"a": 9.449}, "sites": [["Ni", "16c", 0, 0, 0], ["Sc", "16d", 0.5, 0.5, 0.5], ["O", "8b", 0.375, 0.375, 0.375], ["O", "48f", 0.335, 0.125, 0.125]], "relaxed_in": "r²SCAN", "starting_structure": "a guess, made by putting other elements into another crystal's structure, and relaxing or resizing it with learned potentials"}, "ground_state": {"method": "r²SCAN", "program": "our DFT code", "energy_above_hull_meV_per_atom": 0, "magnetic_order": "none"}, "notes_on_the_results": {"notes": ["Charges from +4 to −4 were calculated, in a supercell of 88 atoms whose images lie 9.4 Å apart. There, at one mean-value k-point, away from Γ, VASP relaxed 44 defect structures with PBEsol, and then, with r²SCAN, the best at each charge that the defect held. A relaxation stops, often at its first step in the second functional, once it is predicted to gain under 4 meV more in the first or 8 meV in the second, and that gain is counted. One that runs out of steps may have up to 50 meV left. The size correction (after Kumagai and Oba) uses a static permittivity of 22.", "Aligned by the mean electrostatic potential, HSE06's valence-band top lies 0.70 eV below r²SCAN's, and its conduction-band bottom 0.39 eV above r²SCAN's, whose gap is 0.91 eV with the supercell's settings. Unless it is said below, a deep level stays put while those edges move, so its depth changes by that edge's shift.", "No negative state was found to be stable in the gap (though the crossing (0/−2) lies only 0.41 eV inside the conduction band).", "At a charge of 0, with two unpaired electrons and 78% of the atoms' spin on one Fe, it has 6 O at 1.85 Å, where Ni had 6 O at 1.85 Å. At a charge of +1, with three unpaired electrons and 87% of the atoms' spin on one Fe, it has 6 O at 1.84 Å, where Ni had 6 O at 1.85 Å.", "By these energies the crystal can't form from O₂ at 1000 K and 1 bar (−1.10 eV for O), so the growth that needs the least of that gas is taken, whether or not it is the best.", "At a charge of 0 the defect can capture a hole from the valence-band top, which frees 1.21 eV. The atoms then move, by 0.6 amu^½ Å in mass-weighted distance, and give 0.15 eV to phonons, so the emission peaks at 1.06 eV. Of that relaxation, 0.08 eV is the correction for the cell's size, mostly for the ions' polarisation beyond it. The motion and its forces are only those within the cell. They relax too little within the cell for the phonons' energy to be told from noise, but by a classical estimate the band is 0.21 eV wide at half its height at 300 K. As it came, that energy is 53 meV, for a Huang–Rhys factor of 2.8, which is only for information. The two states' parabolas cross 1.9 eV up, which is the classical barrier to capture without light. Any error in HSE06's gap passes into these energies. This isn't the light of a transition within Fe's own d or f shells, which wasn't calculated. With so little relaxation the barrier can't be told from noise either. In our tests in GaN, this method's emission peaks were 0.15 to 0.9 eV too low.", "Where Fe has a partly filled d or f shell, its levels are less sure, since r²SCAN misplaces such a shell. At a charge of −2 a state with two unpaired electrons lay lowest in PBEsol, but had some of its charge in a band. So the one that was kept, with no unpaired electrons, may be an excited state, and that charge more stable than it seems. At a charge of +2 a state with two unpaired electrons lay lowest in PBEsol, but had some of its charge in a band. So the one that was kept, with no unpaired electrons, may be an excited state, and that charge more stable than it seems. At a charge of +4 a state with two unpaired electrons lay lowest in PBEsol, but had some of its charge in a band. So the one that was kept, with no unpaired electrons, may be an excited state, and that charge more stable than it seems.", "With the Fermi level at the valence-band top, the formation energy is 0.03 eV at a charge of +4 and 0.07 eV at +2. By these runs those charges are never stable, and in a larger cell the defect may not keep them.", "With the Fermi level less than 1.01 eV above the valence-band top its energy is below zero, so it would form until it had pushed the Fermi level back.", "The remaining notes are on the crystal's structure and ground state.", "At its size, the gap in r²SCAN is typically 20 to 40% too narrow, by our tests, and can be under half the real one."]}, "run_times": {"this_property": ["Our DFT code, r²SCAN single point (22 atoms, 4×4×4 k-mesh): 8 s on 4 vCPUs (Intel Xeon).", "Our DFT code, HSE06 single point (22 atoms, 4×4×4 k-mesh): 49 s on 16 vCPUs (Intel Xeon).", "Our DFT code, r²SCAN single point with band energies (22 atoms, 5×5×5 k-mesh, bands at 4 k-points): 10 s on 4 vCPUs (Intel Xeon).", "Our DFT code, r²SCAN DFPT Γ-point phonons, permittivity and Born charges with their ground state (22 atoms, 5×5×5 k-mesh, further k-points of its own for the field's response): 97 s on 16 vCPUs (Intel Xeon).", "pydefect, finite-size charge corrections, 51 runs: 2 to 4 s each on 4 vCPUs, summing to 2.0 min.", "Its runs, timed or not, include those on the perfect crystal, and any on an element, but not those behind its hull of competing phases."]}}